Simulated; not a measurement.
{"formula": "Sr2Ca4Sb3F2", "space_group": "I4/mmm", "property": "Bader charges", "method": {"name": "r²SCAN+rVV10, with Bader's analysis of the density", "program": "our DFT code", "known_error": "In our tests on over 100 crystals, our DFT code's and VASP's mean charges of an element differed by 0.01 e in the median, and by about 0.3 e at most, in perchlorates, where our DFT code's match a calculation with all the electrons."}, "notes": ["Sites are numbered by element in the order of the structure's list, and are given only where an element's atoms differ by 0.05 e or more.", "A Bader charge is not an oxidation state: in a salt it's usually smaller, and in an alloy it also counts how the atoms share the space.", "Our own script averages the atoms' charges, and gives any maximum of the density on a bond between two like atoms of a non-metal or metalloid to those atoms.", "Electrons between the atoms, as in an electride, count as an atom's unless the density has a maximum there.", "The values leave out spin–orbit coupling."], "structure": {"cell": {"a": 4.806, "c": 25.475}, "sites": [["Sr", "4e", 0, 0, 0.3017], ["Ca", "8g", 0, 0.5, 0.0794], ["Sb", "2a", 0, 0, 0], ["Sb", "4e", 0, 0, 0.1691], ["F", "4e", 0, 0, 0.4058]], "relaxed_in": "r²SCAN+rVV10", "starting_structure": "a calculated one from the Alexandria database"}, "values": {"mean_charges_e": {"Sr": 1.41, "Ca": 1.39, "Sb": -2.17, "F": -0.92}, "charges_of_unlike_sites_e": {"Sb1": -2.25, "Sb2": -2.14}, "mean_basin_volumes_Å3": {"Sr": 21.7, "Ca": 14.4, "Sb": 54.3, "F": 15.1}}, "ground_state": {"method": "r²SCAN+rVV10", "program": "our DFT code", "energy_above_hull_meV_per_atom": 57, "magnetic_order": "none"}, "run_times": {"this_property": ["Our DFT code, r²SCAN+rVV10 single point with Bader charges (11 atoms, 288 k-points): 21 s on 4 vCPUs (AMD EPYC)."]}}